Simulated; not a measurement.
{"formula": "Lu2Mo2C3", "space_group": "C2/m", "property": "plasma frequency and Fermi velocity", "method": {"name": "r²SCAN", "program": "The DFT code and BoltzTraP2 26.3.1", "known_error": "In our tests on 28 metals, its plasma frequencies missed the measured ones by 13% in the median and were mostly too high, most of all in the magnets Fe and FeSn, at 1.7 and 2.6 times the measured."}, "notes": ["BoltzTraP2 interpolated the bands from 1589 irreducible k-points. The sums over the Fermi surface are at 300 K, without spin–orbit coupling. The plasma frequency is Drude's, unscreened. All electrons are taken to have one mean free path λ, which isn't calculated. Correlations that make electrons heavier are left out."], "caution": "The crystal's structure or ground state is in some doubt; see the notes after the results.", "structure": {"cell": {"a": 11.206, "b": 3.328, "c": 5.576, "beta": 109.27}, "sites": [["Lu", "4i", 0.3841, 0, 0.6822], ["Mo", "4i", 0.1476, 0, 0.8667], ["C", "2a", 0, 0, 0], ["C", "4i", 0.2697, 0, 0.2476]], "relaxed_in": "r²SCAN", "starting_structure": "a calculated one from the Materials Project"}, "values": {"plasma_frequency_eV": 2.78, "rms_fermi_velocity_1e5_m_per_s": 3.8, "resistivity_times_mean_free_path_1e-16_ohm_m2": 26.5, "lowest_plasma_frequency_eV": 2.11, "highest_plasma_frequency_eV": 3.39, "resistivity_times_mean_free_path_along_best_axis_1e-16_ohm_m2": 17.4, "resistivity_times_mean_free_path_along_worst_axis_1e-16_ohm_m2": 48.7}, "ground_state": {"method": "r²SCAN", "program": "dft", "energy_above_hull_meV_per_atom": 44, "magnetic_order": "none"}, "notes_on_the_results": {"notes": ["The plasma frequency is 3.39 eV at 13° from [10−1], 2.69 along b and 2.11 at 26° from [101], with a root mean square of 2.78. On their own k-mesh, these sums have 0.29 states per eV and atom at the Fermi level.", "The resistivity times λ is 17.4 × 10⁻¹⁶ Ω m² at 10° from [10−1], 28.3 along b and 48.7 at 29° from [101], with a harmonic mean of 26.5.", "The remaining notes are on the crystal's structure and ground state.", "The crystal lies 44 meV per atom above another structure of this formula, one built by analogy with a form of Tb₂Mo₂C₃, in space group C2/m too but with its atoms arranged differently."]}, "run_times": {"this_property": ["r²SCAN single point with band energies, 6 runs (7 atoms, 525 k-points): from 10 s (bands at 218 k-points) to 16 s (bands at 795 k-points) on 16 vCPUs (AMD EPYC), summing to 74 s.", "BoltzTraP2, band interpolation and Boltzmann transport, 3 runs (7 atoms, 4 bands): from 4 s (574 irreducible k-points) to 11 s (1,589 irreducible k-points) on 4 vCPUs (Intel Xeon), summing to 20 s.", "Together these used 21 vCPU-minutes."]}}